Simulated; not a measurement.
{"formula": "SOF2", "space_group": "P2_1/c", "property": "electric field gradients and quadrupole couplings", "method": {"name": "r²SCAN+rVV10", "program": "dft", "known_error": "In our tests on 74 crystals, 83 quadrupole couplings of various elements lay typically 10% from the measured ones, and within 25% four times in five, though small ones can be far off."}, "notes": ["The gradients are for atoms at rest. Vzz is the tensor's principal value of largest size. A coupling is the size of eQVzz/h, for the isotope's tabulated quadrupole moment Q (Stone, IAEA, INDC(NDS)-0833, 2021). A site's number counts its element's sites in the structure's order.", "The remaining notes are on the crystal's structure and ground state.", "In a crystal of molecules, the gap in r²SCAN+rVV10 was typically 35 to 45% narrower than by G₀W₀ in our tests."], "structure": {"cell": {"a": 5.146, "b": 6.689, "c": 13.97, "beta": 98.48}, "sites": [["S", "4e", 0.0393, 0.2352, 0.347], ["S", "4e", 0.4473, 0.1688, 0.1345], ["O", "4e", 0.0083, 0.7044, 0.2556], ["O", "4e", 0.4692, 0.5315, 0.6709], ["F", "4e", 0.1654, 0.5934, 0.11], ["F", "4e", 0.1828, 0.1696, 0.0575], ["F", "4e", 0.2819, 0.0928, 0.3855], ["F", "4e", 0.3698, 0.6767, 0.4486]], "relaxed_in": "r²SCAN+rVV10", "starting_structure": "a calculated one from the Materials Project"}, "values": {"sites": {"S1": {"Vzz_1e21_V_per_m2": -25.7, "asymmetry": 0.24, "isotope": "33S", "quadrupole_coupling_size_MHz": 43.2, "highest_NQR_line_MHz": 21.8}, "S2": {"Vzz_1e21_V_per_m2": -25.8, "asymmetry": 0.25, "isotope": "33S", "quadrupole_coupling_size_MHz": 43.3, "highest_NQR_line_MHz": 21.9}, "O1": {"Vzz_1e21_V_per_m2": 8.78, "asymmetry": 0.71, "Vzz_axis": "towards a neighbouring S", "isotope": "17O", "quadrupole_coupling_size_MHz": 5.43, "highest_NQR_line_MHz": 1.51}, "O2": {"Vzz_1e21_V_per_m2": 8.76, "asymmetry": 0.68, "Vzz_axis": "towards a neighbouring S", "isotope": "17O", "quadrupole_coupling_size_MHz": 5.42, "highest_NQR_line_MHz": 1.51}, "F1": {"Vzz_1e21_V_per_m2": 22.0, "asymmetry": 0.03}, "F2": {"Vzz_1e21_V_per_m2": 21.9, "asymmetry": 0.04}, "F3": {"Vzz_1e21_V_per_m2": 22.0, "asymmetry": 0.03}, "F4": {"Vzz_1e21_V_per_m2": 21.9, "asymmetry": 0.04}}}, "ground_state": {"method": "r²SCAN+rVV10", "program": "dft", "energy_above_hull_meV_per_atom": 0, "magnetic_order": "none"}, "notes_on_the_results": {"notes": ["By Löwdin's projections, O1's p orbital along the axis of Vzz holds 1.48 electrons, and the two across it 1.70 each on average; O2's p orbital along the axis of Vzz holds 1.48 electrons, and the two across it 1.70 each on average. These counts move charge from anions to cations, so they compare only between sites with like neighbours, and to about 0.03 electron. In our tests such counts followed large changes of a gradient, but not always those of about 10%.", "The remaining notes are on the crystal's structure and ground state.", "An estimate puts this formula's other structure higher. It rests on a stored DFT result in the DFT code's r²SCAN+D4, shifted by a fit to the scale of the DFT code's r²SCAN+rVV10. Only the shift depends on a structure that a learned potential relaxed."]}, "run_times": {"this_property": ["r²SCAN+rVV10 single point with electric field gradients (32 atoms, 84 k-points): 21 s on 16 vCPUs (AMD EPYC).", "r²SCAN+rVV10 single point (32 atoms, 84 k-points): 26 s on 16 vCPUs (AMD EPYC).", "Together these used 13 vCPU-minutes."]}}